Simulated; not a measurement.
{"formula": "MgCrF4", "space_group": "C2/c", "property": "refractive index and optical absorption", "method": {"name": "r²SCAN+U by independent particles, moved to HSE06's gap, without excitons, local fields, phonons or spin–orbit coupling", "program": "dft", "known_error": "We have no test on magnets, and in our tests on 54 other crystals with direct gaps over 1.2 eV, it missed the refractive index measured below the gap by 3% on average."}, "notes": ["In a magnet one shift for all transitions is crude, and those within an ion's own shell, which colour many such crystals, are missing.", "The onsets share the error of HSE06's gap. In our tests on 44 magnetic insulators of 3d metals, HSE06 missed the measured gap, mostly an edge of absorption, by 0.7 eV on average, and was usually too wide.", "The remaining notes are on the crystal's structure and ground state.", "In our tests on five chlorides and bromides, the gap in r²SCAN with a U was up to 1.5 eV too narrow. We have tested no fluoride, whose gap may be several eV too narrow.", "r²SCAN+U can choose the wrong magnetic order, or give one to a crystal that really has none."], "caution": "Some of these results are doubtful; see the notes after them.", "values": {"refractive_index_at_long_wavelengths": 1.46, "electronic_permittivity": 2.14, "refractive_index_at_589_nm": 1.47, "refractive_index_at_589_nm_by_polarisation": {"at 53° from a": 1.46, "along b": 1.47, "at 31° from c": 1.48}, "birefringence_at_long_wavelengths": 0.014, "birefringence_at_589_nm": 0.015, "abbe_number": 82, "onset_of_direct_absorption_at_1_per_μm_eV": 4.84, "onset_above_band_gap_eV": 0.3, "onset_of_direct_absorption_at_10_per_μm_eV": 9.18, "direct_absorption_at_589_nm_per_μm": 0, "efficiency_of_an_ideal_solar_cell_0.5_μm_thick_by_direct_absorption_percent": 0.0}, "structure": {"cell": {"a": 11.004, "b": 5.626, "c": 4.952, "beta": 112.22}, "sites": [["Mg", "4e", 0, 0.1778, 0.25], ["Cr", "4c", 0.25, 0.25, 0], ["F", "8f", 0.1031, 0.1044, 0.6683], ["F", "8f", 0.1324, 0.3711, 0.1885]], "relaxed_in": "r²SCAN+U (U = 1 eV on Cr)", "starting_structure": "a calculated one from the Alexandria database"}, "ground_state": {"method": "r²SCAN+U", "program": "dft", "energy_above_hull_meV_per_atom": 40, "magnetic_order": "ferromagnetic", "kind_of_order_is_decided_in_this_method": false}, "notes_on_the_results": {"notes": ["Every transition is moved up by 1.82 eV, which makes the least direct gap 4.75 eV, as in HSE06. The band gap in HSE06 is 4.54 eV, and without a phonon or the flip of a spin nothing is absorbed between the two.", "The transition across r²SCAN+U's least direct gap, at Γ, is forbidden or nearly so: its Kane energy 2|p|²/m is under 0.01 eV. No transition at that point up to 3.0 eV higher has a mean Kane energy of 1 eV.", "Some polarisation reaches 1 per μm at 4.82 eV, but from 5.08 to 5.48 eV none does, and only at 7.82 eV do they all. The first polarisation lies along b and the last at 12° from a, 90° apart. In between, the strongest absorption falls back to 0.00 per μm, at 5.21 eV.", "Up to 12 eV, the mean ε₂, smoothed by 0.1 eV, has a peak of 1.8 at 11.5 eV.", "A weaker band lies below the main absorption, and the onset at 1 per μm may be either's.", "The remaining notes are on the crystal's structure and ground state.", "Learned potentials relaxed some other structures of this formula and put them higher, and DFT didn't calculate them, so one may still be lower.", "The lowest calculated mixture of competing phases rests on the fitted energy of Cr, with which that metal's compounds are usually off by 0.1 eV for each of its atoms, and seldom by over 0.3. Alloys and other metal-rich compounds of Cr are left out in r²SCAN+U, and one of them might lower the mixture.", "The magnetic order is undecided, since the lowest states are too close to rank with confidence.", "The gap depends on the order: in r²SCAN+U and on the same k-points, another state, with opposed spins and no net moment, has a gap that is 0.11 eV wider."]}, "run_times": {"this_property": ["HSE06 single point with band energies (12 atoms, 48 k-points, bands at 3 k-points, spin-polarised): 30 s on 16 vCPUs (AMD EPYC).", "r²SCAN+U single point with independent-particle optics, 2 runs (12 atoms, 320 k-points, spin-polarised): 26 s (1 k-point for the optics, 29 empty bands) and 3.3 min (43 empty bands, k·p interpolation between the k-points) on 16 vCPUs (AMD EPYC).", "Together these used 68 vCPU-minutes."]}}